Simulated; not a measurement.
{"formula": "AgAlSe2", "space_group": "I-42d", "property": "relaxed structure and ground state", "method": {"name": "PBE0", "program": "dft", "in_general": "The crystal is relaxed with density functional theory in a plane-wave PAW code, using PBE0, a hybrid functional with a quarter of exact exchange, with spin. DFT starts from a learned potential's guess (PET-MAD or PET-OMat) where that lies near the starting structure, and from the starting structure too where the guess goes far. A few collinear magnetic orders are tried wherever a moment survives, and the relaxation keeps the starting symmetry unless such an order lowers it. All this is at 0 K, for perfectly ordered crystals, without zero-point energy, spin–orbit coupling, a Hubbard U or long-range dispersion forces. Here r²SCAN relaxes each crystal first and searches its magnetic orders. PBE0 then relaxes it again on a coarser k-mesh, and its energy is corrected to the usual mesh by the change that r²SCAN shows between the two. In HSE06, where we tested it, that leaves an error of about 2 meV per atom in an insulator, and up to 20 in a metal. Where both functionals give a crystal no moments and a gap of over 0.15 eV, and r²SCAN shows that the coarser mesh displaces its structure, that is corrected in the same way."}, "values": {"volume_Å3_per_atom": 24.77, "density_g_per_cm3": 4.91, "formation_energy_eV_per_atom": -0.782, "band_gap_eV": 2.95, "least_direct_gap_eV": 2.95, "magnetic_order": "none"}, "structure": {"cell": {"a": 6.01, "c": 10.971}, "sites": [["Ag", "4a", 0, 0, 0], ["Al", "4b", 0, 0, 0.5], ["Se", "8d", 0.2887, 0.25, 0.125]], "relaxed_in": "PBE0", "starting_structure": "a measured one from the Crystallography Open Database", "before_relaxation": {"space_group": "I-42d", "cell": {"a": 5.956, "c": 10.75}, "sites": [["Ag", "4a", 0, 0, 0], ["Al", "4b", 0, 0, 0.5], ["Se", "8d", 0.27, 0.25, 0.125]]}}, "measured": ["Measured at an unlisted temperature: a = 5.956 Å and c = 10.750 Å (Hahn et al., Zeitschrift für anorganische und allgemeine Chemie, 1953; COD 1509160). The relaxed volume is 3.9% larger. In the measured cell, the relaxed fractional coordinates put every atom within 0.12 Å of its measured place."], "notes_on_the_results": {"notes": ["Relaxed AgAlSe₂: space group I-42d, 8 atoms in the primitive cell, 24.77 Å³ per atom, 4.91 g/cm³", "Neighbours: Ag has 4 Se at 2.67 Å [AgSe₄ tetrahedron, angles 105 to 118°]. Al has 4 Se at 2.40 Å [AlSe₄ tetrahedron]. Se has 2 Al at 2.40 Å (116° apart) and 2 Ag at 2.67 Å.", "Formation energy: −0.782 eV per atom, from fcc Ag (space group Fm-3m), fcc Al (space group Fm-3m) and trigonal Se (space group P3_121).", "Magnetism: no moments.", "r²SCAN had relaxed the crystal to 24.61 Å³ per atom.", "Band gap (PBE0): 2.95 eV, direct, at Γ. On this structure r²SCAN's gap is 1.78 eV, and direct."]}, "run_times": {"this_calculation": ["r²SCAN single point, 4 runs (8 atoms): from 6 s (32 k-points) to 9 s (200 k-points) on 4 vCPUs (AMD EPYC), summing to 30 s.", "r²SCAN relaxation (8 atoms, 75 k-points, 3 steps): 5 s on 4 vCPUs (AMD EPYC).", "PBE0 relaxation (8 atoms, 32 k-points, 4 steps): 23 s on 16 vCPUs (AMD EPYC).", "r²SCAN single point with band energies, 2 runs (8 atoms, 75 k-points): 9 s (bands at 3 k-points) and 10 s (bands at 49 k-points) on 4 vCPUs.", "PBE0 single point with band energies (8 atoms, 75 k-points, bands at 2 k-points): 43 s on 16 vCPUs (AMD EPYC).", "Together these used 21 vCPU-minutes."]}}